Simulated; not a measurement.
{"formula": "Sc2MgPd", "space_group": "P4/mmm", "property": "plasma frequency and Fermi velocity", "method": {"name": "r²SCAN", "program": "The DFT code and BoltzTraP2 26.3.1", "known_error": "In our tests on 28 metals, its plasma frequencies missed the measured ones by 13% in the median and were mostly too high, most of all in the magnets Fe and FeSn, at 1.7 and 2.6 times the measured."}, "notes": ["BoltzTraP2 interpolated the bands from 612 irreducible k-points. The sums over the Fermi surface are at 300 K, without spin–orbit coupling. The plasma frequency is Drude's, unscreened. All electrons are taken to have one mean free path λ, which isn't calculated. Correlations that make electrons heavier are left out."], "structure": {"cell": {"a": 4.727, "c": 3.539}, "sites": [["Sc", "2e", 0, 0.5, 0.5], ["Mg", "1a", 0, 0, 0], ["Pd", "1c", 0.5, 0.5, 0]], "relaxed_in": "r²SCAN", "starting_structure": "a calculated one from the Alexandria database"}, "values": {"plasma_frequency_eV": 3.84, "rms_fermi_velocity_1e5_m_per_s": 3.9, "resistivity_times_mean_free_path_1e-16_ohm_m2": 13.8, "lowest_plasma_frequency_eV": 3.43, "highest_plasma_frequency_eV": 4.56, "resistivity_times_mean_free_path_along_best_axis_1e-16_ohm_m2": 10.7, "resistivity_times_mean_free_path_along_worst_axis_1e-16_ohm_m2": 16.2}, "ground_state": {"method": "r²SCAN", "program": "dft", "energy_above_hull_meV_per_atom": 82, "magnetic_order": "none"}, "notes_on_the_results": {"notes": ["The plasma frequency is 3.43 eV in the ab plane and 4.56 along c, with a root mean square of 3.84. On their own k-mesh, these sums have 0.74 states per eV and atom at the Fermi level.", "The resistivity times λ is 16.2 × 10⁻¹⁶ Ω m² in the ab plane and 10.7 along c, with a harmonic mean of 13.8."]}, "run_times": {"this_property": ["r²SCAN single point with band energies, 5 runs (4 atoms, 588 k-points): from 5 s (bands at 250 k-points) to 17 s (bands at 320 k-points) on 4 vCPUs, summing to 45 s.", "BoltzTraP2, band interpolation and Boltzmann transport, 3 runs (4 atoms, 6 bands): from 3 s (100 irreducible k-points) to 5 s (612 irreducible k-points) on 4 vCPUs (AMD EPYC), summing to 12 s.", "Together these used 3.8 vCPU-minutes."]}}